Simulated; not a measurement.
{"step": "H2* → 2 H*", "covered_by": "Cl*, 10 in the cell, or 8.0 a nm²", "face": "tetragonal WSi₂(112)", "about": "Part of a network of reactions for the thermal atomic layer deposition of WSi2 on itself. The slab was cut from the crystal at rev-vdW-DF2's lattice (a = 3.226, c = 7.858 Å), and is 8.4 Å thick, with its lowest 57% of atoms held and Si outermost. In rev-vdW-DF2 it had the lowest surface energy of 19 endings of 9 low-index faces that aren't polar, each in its smallest cell, at chemical potentials midway between those of the film's equilibria with its two neighbouring solids. In rev-vdW-DF2's tests of this slab with Cl, CO and an adatom, a finer k-mesh than the energies' moved an energy of adsorption by up to 0.005 eV (0.3%), a wider cell (where the site was the same) by 0.04 eV (2.4%), and more held layers by 0.09 eV (5.5%), where the percentages are of those energies' mean size. Its outer atoms shift off their symmetric places, in patterns that lie within 0.02 eV a cell of one another. The film is taken to be this form of the crystal, though it may grow in another, or be amorphous.", "method": "Plane-wave PAW DFT in our DFT code. rev-vdW-DF2 made the structures and vibrations, from starts that learned potentials proposed, and r²SCAN+rVV10, optB88-vdW and RPBE are single points on those structures. optB88-vdW is close kin to rev-vdW-DF2, so their agreement shows little. RPBE has no dispersion, so it binds large fragments too weakly, to the slab and to each other. A star marks what is adsorbed. Energies are electronic, with no zero-point energy unless they say so. PET-MAD ran with D3 dispersion. The slab is W24Si60, with its lowest 48 atoms held, in a cell of 1.24 nm² by 25 Å, with a dipole correction. Its k-mesh is 2×2 shifted for structures and 3×3 for energies, which are extrapolated from a Gaussian smearing of 0.2 eV. Each energy had a search for lower electronic states. rev-vdW-DF2's also tested for a magnet, and the other methods have spin only where it found one. In a bond or a structure the slab's atoms are marked (s) and the layer's (l), and z is from the slab's highest atom under the layer alone. Atoms count as bonded within 1.22 times the sum of their covalent radii plus 0.1 Å, and hollows of different stacking aren't told apart. Wavenumbers are with the slab held still, so by the reduced mass the stretch of a bond to one of its atoms is too low, by up to about half where that atom is much the lighter. The layer is held still too, so the stretch of a heavy atom's bond to one of its light atoms can be several times too low. The layer's copies are spectators, and whatever the equation names is added to them. Every structure has that same count, which stay whole on the slab but are arranged anew, and its energy is taken against the layer alone, as its own search arranged it, which needn't be the lowest way. What is added can squeeze the spectators into the rest of a small cell, which can cost more than on a wide face at this coverage. Only a metal atom that is added, bare or in a complex, may bond to spectators, and not if one of its ligands is their like. Any other bond to one counts as another species, and so as another step. Whether such a layer would form, or last at a process's temperature, isn't tested here. Each reactant and product is at its lowest found, in a cell of its own with the whole layer. But H2* was sought by landing the free molecule, so a lower form may lie behind a barrier. A path may pass through such a form, and the values still count from the given one.", "the_layer_alone_in_rev-vdW-DF2": {"copies_by_their_bonds": {"Cl to 1 Si": 9, "Cl to 1 Si and 1 W": 1}, "it_rebuilds_the_face": "It moves atoms of the slab by up to about 1.8 Å."}, "search": "The learned potential PET-MAD began 18 scans and 40 guesses with the bonds half made, tried tops in 96 further arrangements of the spectators, and refined the lowest. DFT tried 2 of its lowest paths, and a lower one may exist. Moves between sites, of the spectators too, are taken to be faster than the step.", "known_errors": ["Against 15 barriers of small molecules on Ru, Rh, Ir and NiAl, derived from measurements (three are those of functionals that match molecular beams, one of them RPBE), the mean absolute error was 0.41 eV (46% of the mean size) in rev-vdW-DF2, 0.50 (55%) in r²SCAN+rVV10, 0.35 (39%) in optB88-vdW and 0.16 (18%) in RPBE. On average rev-vdW-DF2 put the 7 from the gas 0.56 eV (77%) too low, the 5 splittings on the surface 0.29 eV (31%) too low and the 3 recombinations 0.28 eV (22%) too high. In rev-vdW-DF2, 29 differences between them of over 0.2 eV (0.87 on average) were 58% off, and 86% had the right sign. So rev-vdW-DF2 missed our pass mark (0.2 eV and 25%, with differences under 50% off and 85% right in sign). RPBE met it. Trends between faces are barely tested. No measured case had a halogen, a precursor or a large ligand, or was on Mo or a silicide.", "That check is of clean faces. Among spectators only two values were checked, water's binding among O on Ru and CO's barrier to burning among O on Rh (with 0.44 of a layer, against the measured 0.5), and the mean absolute error was 0.18 eV (20% of the mean size) in rev-vdW-DF2, 0.33 (37%) in r²SCAN+rVV10, 0.18 (21%) in optB88-vdW and 0.27 (30%) in RPBE. These are too few for a pass.", "A lower arrangement may exist. A fragment that is no step's reactant has seldom had such a start.", "Of 161 random states and tops on covered faces, a search twice as long from another seed found one lower by over 0.1 eV for 29 (18%), by 1.12 eV at most, and only a higher one for 25. It found one for 1 of the 2 that had none.", "In 14 random cases with no spin in the narrower cells, VASP's r²SCAN+rVV10 gave the saddles' heights over their two ends within 0.008 eV of this program's on average (1.0% of their mean size), and 0.04 eV at worst."], "outcome": "The top is a saddle that was converged on DFT's forces, with a negative curvature along its mode. DFT relaxations from its two sides gave the structures before and after it. Those could stop at 0.05 eV/Å, so either may be a shelf and no true minimum. The saddle's mode hardly changes the reacting H–H distance, so it's mainly another motion, such as a turn, a slide or an approach to the slab.", "top_above_the_reactants_eV": {"covered": {"rev-vdW-DF2": 0.68, "r²SCAN+rVV10": 0.63, "optB88-vdW": 0.71, "RPBE": 0.87, "range": "0.24 eV, 33% of their mean size (0.08 eV without RPBE)"}, "clean": {"rev-vdW-DF2": 0.65, "r²SCAN+rVV10": 0.6, "optB88-vdW": 0.72, "RPBE": 0.73}}, "top_above_the_free_molecule_eV": {"covered": {"rev-vdW-DF2": 0.61, "r²SCAN+rVV10": 0.52, "optB88-vdW": 0.68, "RPBE": 1.02, "range": "0.50 eV, 71% of their mean size (0.16 eV without RPBE)", "signs": "agree"}, "clean": {"rev-vdW-DF2": 0.59, "r²SCAN+rVV10": 0.55, "optB88-vdW": 0.64, "RPBE": 0.75}}, "top_above_the_products_eV": {"covered": {"r²SCAN+rVV10": 0.53, "optB88-vdW": 0.39, "RPBE": 0.43}, "clean": {"rev-vdW-DF2": 1.73, "r²SCAN+rVV10": 1.92, "optB88-vdW": 1.8, "RPBE": 1.8}}, "reaction_energy_eV": {"covered": {"r²SCAN+rVV10": 0.1, "optB88-vdW": 0.31, "RPBE": 0.44, "signs": "agree"}, "clean": {"rev-vdW-DF2": -1.08, "r²SCAN+rVV10": -1.31, "optB88-vdW": -1.08, "RPBE": -1.06}}, "rise_of_the_top_from_the_clean_face_eV": {"rev-vdW-DF2": 0.02, "r²SCAN+rVV10": -0.02, "optB88-vdW": 0.04, "RPBE": 0.27, "range": "0.29 eV, of values near zero (0.06 eV without RPBE)", "signs": "too near zero to tell"}, "rates": {"about": "By transition-state theory, at kT/h over the highest in free energy of the top and the two sides, with no tunnelling, diffusion or count of equivalent paths. Where two fragments meet, a constant is per site, and is to be multiplied by both coverages. The adsorbate's atoms vibrate harmonically on a rigid slab, with imaginary modes and those under 50 cm⁻¹ raised to that, which understates the entropy of what is loosely bound. They leave out the layer's own vibrations and the entropy of its arrangements.", "°C": [200, 300, 400], "forward": {"rev-vdW-DF2_zero_point_change_to_the_top_eV": 0.04, "rev-vdW-DF2_prefactor_over_the_top_at_300_°C_per_s": "3.8e+10", "log10_rate_constant_per_s": {"rev-vdW-DF2": [3.0, 4.3, 5.1], "r²SCAN+rVV10": [3.5, 4.7, 5.5], "optB88-vdW": [2.7, 4.0, 4.9], "RPBE": [1.0, 2.6, 3.7], "range": [2.5, 2.1, 1.8], "range_without_RPBE": [0.8, 0.7, 0.6]}}, "backward": {"rev-vdW-DF2_zero_point_change_to_the_top_eV": -0.02, "rev-vdW-DF2_prefactor_over_the_top_at_300_°C_per_s": "5.2e+13", "log10_rate_constant_per_s": {"rev-vdW-DF2": [9.7, 10.6, 11.1], "r²SCAN+rVV10": [8.1, 9.2, 10.0], "optB88-vdW": [9.6, 10.5, 11.1], "RPBE": [9.2, 10.1, 10.8], "range": [1.6, 1.4, 1.1], "range_without_RPBE": [1.6, 1.4, 1.1]}}, "from_the_gas": {"about": "Of an ideal gas that is trapped at every collision, and then either leaves or takes this step, on 15 sites a nm². It assumes a free way to where the path begins, which may be a ready hole in the layer, so the real chance may be orders of magnitude lower.", "collisions_per_site_and_s_at_10_Pa": [57000.0, 52000.0, 48000.0], "log10_chance_per_collision_if_the_way_in_is_free": {"rev-vdW-DF2": [-8.2, -6.9, -5.9], "r²SCAN+rVV10": [-7.3, -6.1, -5.3], "optB88-vdW": [-8.9, -7.5, -6.5], "RPBE": [-12.5, -10.5, -9.0], "range": [5.2, 4.4, 3.7], "range_without_RPBE": [1.6, 1.4, 1.2]}}}, "in_rev-vdW-DF2": {"apart": {"H2*": "it lies clear of the slab", "H*": "H to 1 Si"}, "along_the_path": {"before": {"eV_against_the_top_on_the_structures_mesh": -0.69, "parting_H1–H2_Å": 0.75, "bonded": "it lies clear of the slab"}, "top": {"eV_against_the_top_on_the_structures_mesh": 0.0, "parting_H1–H2_Å": 0.77, "bonded": "no bond to the slab"}, "after": {"eV_against_the_top_on_the_structures_mesh": -0.97, "parting_H1–H2_Å": 2.15, "bonded": "H to 1 Si and 1 W (×2)"}}, "at_the_top": {"bonds_to_the_slab_Å": "none, and the nearest contact is 2.41 Å", "own_bonds_Å": {"H1–H2": 0.77}, "bader_charge_e": -0.01, "bader_charges_e": {"H1": -0.04, "H2": 0.03}, "work_function_eV": {"the_layer_alone": 5.82, "with_it": 5.72}, "wavenumbers_cm-1": "378i 175 291 375 645 3967", "to_the_nearest_spectators_Å": ["H1–Cl(l) 2.59", "H2–Cl(l) 2.64", "H2–Cl(l) 2.79"], "structure_Å": "H1 0.00 0.00 0.13; H2 0.41 -0.59 0.39; Cl(l) -0.48 2.52 0.47; Cl(l) -1.70 -2.05 1.06; Cl(l) 2.49 1.11 1.12"}}, "notes": ["The two faces' tops are bound in unlike ways, so their difference includes a change of path.", "In RPBE the reactant lies above the free molecule at this structure, so barriers and rates from that state mean little there."], "notes_on_the_results": {"doubts": ["H2*, with the layer, moves an atom of the slab by about 1.73 Å, so it doesn't simply lie on the face as that was cut.", "H*, with the layer, moves an atom of the slab by about 1.74 Å, so it doesn't simply lie on the face as that was cut.", "The top, with the layer, moves an atom of the slab by about 1.74 Å, so it doesn't simply lie on the face as that was cut."]}, "run_times": ["a search for a fragment's layers with the learned potential PET-MAD (102 atoms): 2,910 s on 16 vCPUs (AMD EPYC).", "anneals by molecular dynamics, and relaxations with a learned potential, and not DFT (94 atoms): 142 s on one shared H100.", "relaxations with a learned potential, and not DFT (94 atoms): 2 s on one shared H100.", "rev-vdW-DF2 relaxation of a slab in our DFT code, 5 runs (94 atoms): 63 to 220 s each on 16 vCPUs (AMD EPYC).", "rev-vdW-DF2 single point on a slab in our DFT code, with a search for lower electronic states, 3 runs (94 to 96 atoms): 21 to 281 s each on 16 vCPUs (AMD EPYC).", "a search for a fragment's poses with the learned potential PET-MAD (86 atoms): 230 s on 16 vCPUs (AMD EPYC).", "a search for a step's saddles with the learned potential PET-MAD, 2 runs (86 to 96 atoms): 825 to 1,721 s each on 16 vCPUs (AMD EPYC).", "a search for a fragment's poses among spectators with the learned potential PET-MAD (96 atoms): 766 s on 16 vCPUs (Intel Xeon).", "rev-vdW-DF2 search for a saddle and its ends in our DFT code, with the learned potential PET-MAD choosing the steps (96 atoms): 818 s on 16 vCPUs (AMD EPYC).", "r²SCAN+rVV10 single point on a slab in our DFT code, with a search for lower electronic states, 2 runs (94 to 96 atoms): 79 to 152 s each on 16 vCPUs (AMD EPYC).", "optB88-vdW single point on a slab in our DFT code, with a search for lower electronic states, 2 runs (94 to 96 atoms): 48 to 99 s each on 16 vCPUs (AMD EPYC, Intel Xeon).", "RPBE single point on a slab in our DFT code, with a search for lower electronic states, 2 runs (94 to 96 atoms): 29 to 53 s each on 16 vCPUs (AMD EPYC).", "rev-vdW-DF2 force constants of an adsorbate by finite differences in our DFT code (96 atoms): 341 s on 16 vCPUs (Intel Xeon)."]}